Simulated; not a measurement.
{"formula": "Sm3Si2O6Cl5", "space_group": "C2/m", "property": "phonon spectrum", "method": {"name": "harmonic phonons by finite displacements in r²SCAN", "program": "Our DFT code for the forces and phonopy 4.13 for the interpolation, with our own scripts for the force constants and sums", "known_error": "In our tests of r²SCAN, 11 of 136 crystals with a measured structure had an imaginary mode, and in 7 crystals whose lowest mode was at 20i to 73i cm⁻¹, VASP's lay within 9 cm⁻¹ of it."}, "notes": ["The force constants are from frozen waves at 6 distinct wavevectors, on a superlattice that is at least 15 Å across.", "The LO–TO splitting is from Born charges and ε∞ found by perturbation theory in our DFT code with r²SCAN.", "The optical frequencies at Γ are without the shift of the longitudinal modes.", "The zone's boundary is listed only where a wave doubles the cell.", "The dispersion's lines are in the reciprocal axes of the conventional cell, and run from Γ up to the wave that doubles the primitive cell. A point with * is interpolated, which is least sure for the lowest branches, and can make a real mode imaginary. At ζ = 0 the longitudinal modes have their shift for that direction. Only the lowest and the highest modes are listed, and … stands for the rest.", "A negative frequency is an imaginary one.", "Wavevectors q are in the reciprocal axes of the conventional cell.", "Our tests of these vibrations against measurement had no crystal with a partly filled 4f shell in the core.", "The remaining notes are on the crystal's structure and ground state.", "Sm is calculated as trivalent, with its 4f electrons held in the core, so their moment and levels are left out. Its PAW file is pslibrary's, regenerated with an added f projector that was set by agreement with VASP.", "Sm's empty 4f level may really lie below the conduction band, and narrow the gap.", "The gap in r²SCAN is usually too narrow, unless a real 4f level lies inside it."], "caution": "Some of these results are doubtful; see the notes after them.", "structure": {"cell": {"a": 10.64, "b": 10.579, "c": 11.913, "beta": 103.1}, "sites": [["Sm", "4e", 0.25, 0.25, 0], ["Sm", "8j", 0.1665, 0.248, 0.6687], ["Si", "8j", 0.036, 0.1445, 0.1419], ["O", "4g", 0, 0.1465, 0], ["O", "4i", 0.0464, 0, 0.1865], ["O", "8j", 0.086, 0.2155, 0.828], ["O", "8j", 0.1736, 0.2147, 0.1719], ["Cl", "4i", 0.2314, 0, 0.6684], ["Cl", "4i", 0.3157, 0, 0.0036], ["Cl", "4i", 0.3819, 0, 0.3588], ["Cl", "8j", 0.106, 0.2127, 0.4203]], "relaxed_in": "r²SCAN", "starting_structure": "a calculated one from the Materials Project"}, "values": {"has_imaginary_modes": true, "most_imaginary_frequency_cm-1": -99, "most_imaginary_at": "q = (1, 0, 0)", "highest_frequency_cm-1": 1141, "optical_frequencies_at_gamma_cm-1": [-98, 41, 43, 44, 55, 56, 58, 61, 64, 67, 72, 73, 74, 79, 82, 87, 90, 90, 91, 94, 107, 109, 115, 119, 125, 125, 129, 141, 145, 152, 154, 157, 161, 162, 163, 173, 173, 180, 181, 182, 190, 198, 208, 213, 220, 220, 221, 227, 231, 232, 234, 238, 241, 242, 243, 260, 262, 277, 278, 287, 287, 371, 381, 395, 399, 405, 409, 410, 426, 470, 473, 484, 485, 498, 508, 528, 552, 588, 615, 712, 792, 871, 909, 951, 970, 973, 1004, 1016, 1032, 1052, 1107, 1114, 1119], "highest_longitudinal_frequency_at_gamma_cm-1": 1141, "frequencies_at_zone_boundary_cm-1": {"q = (1, 0, 0)": [-99, 22, 42, 46, 47, 47, 55, 57, 58, 58, 61, 67, 73, 74, 79, 79, 83, 83, 88, 89, 92, 94, 96, 97, 106, 108, 109, 123, 132, 138, 138, 141, 143, 143, 151, 159, 160, 166, 168, 168, 177, 179, 180, 188, 190, 199, 202, 208, 221, 229, 235, 236, 237, 240, 242, 244, 252, 263, 266, 279, 287, 294, 298, 307, 346, 362, 377, 400, 412, 424, 431, 438, 452, 467, 484, 485, 492, 498, 512, 575, 578, 634, 696, 777, 912, 920, 951, 968, 971, 983, 1025, 1053, 1055, 1103, 1120, 1134], "q = (1, 0, 1/2)": [-99, 34, 42, 48, 51, 53, 58, 58, 59, 70, 70, 72, 73, 73, 73, 76, 80, 85, 87, 89, 89, 91, 93, 95, 99, 104, 107, 130, 131, 139, 139, 139, 140, 143, 150, 161, 164, 164, 173, 173, 174, 178, 179, 189, 189, 201, 201, 208, 221, 228, 229, 234, 239, 239, 244, 247, 254, 263, 265, 279, 287, 294, 299, 306, 346, 362, 377, 400, 411, 420, 430, 438, 452, 467, 485, 492, 496, 498, 512, 575, 578, 633, 696, 776, 916, 920, 947, 968, 971, 983, 1025, 1053, 1055, 1103, 1122, 1132], "q = (0, 0, 1/2)": [-98, 22, 32, 37, 39, 48, 54, 54, 55, 60, 64, 64, 66, 71, 73, 76, 82, 82, 88, 89, 90, 91, 96, 97, 108, 113, 115, 119, 128, 130, 141, 147, 151, 153, 160, 162, 163, 169, 173, 174, 178, 179, 183, 190, 207, 214, 221, 222, 226, 226, 230, 232, 236, 238, 238, 241, 242, 242, 259, 263, 276, 278, 287, 288, 371, 381, 395, 405, 407, 409, 410, 426, 470, 474, 484, 485, 507, 528, 544, 552, 589, 615, 735, 792, 871, 909, 967, 971, 973, 1004, 1016, 1032, 1052, 1114, 1119, 1125], "q = (1/2, 1/2, 1/2)": [-55, -46, 43, 49, 51, 54, 54, 55, 58, 63, 68, 68, 70, 71, 76, 79, 81, 82, 84, 88, 92, 94, 98, 110, 119, 119, 125, 126, 130, 130, 135, 138, 142, 142, 150, 151, 157, 160, 166, 171, 173, 178, 178, 187, 188, 202, 212, 214, 225, 227, 233, 236, 236, 246, 247, 251, 260, 263, 269, 275, 278, 284, 289, 295, 359, 367, 390, 400, 404, 411, 432, 434, 466, 472, 483, 489, 492, 497, 541, 557, 582, 627, 706, 780, 889, 922, 928, 987, 1004, 1004, 1016, 1018, 1052, 1107, 1120, 1131], "q = (1/2, 1/2, 0)": [-54, -42, 44, 49, 51, 53, 56, 57, 60, 61, 65, 66, 66, 73, 78, 79, 82, 83, 88, 94, 95, 96, 98, 110, 114, 115, 121, 125, 126, 130, 134, 137, 138, 145, 149, 150, 156, 156, 165, 173, 173, 183, 184, 186, 189, 201, 215, 216, 224, 227, 232, 235, 237, 246, 247, 250, 260, 262, 266, 277, 286, 289, 289, 295, 360, 366, 391, 399, 404, 410, 431, 438, 468, 470, 483, 484, 490, 491, 542, 557, 582, 628, 704, 781, 888, 922, 928, 987, 1001, 1002, 1019, 1021, 1052, 1105, 1118, 1134]}, "dispersion_cm-1": {"(ζ, 0, 0)": {"ζ = 0": [-81, 0, 0, 0, 42, 43, 44, 55, 56, 59, 63, 64, 70, 72, 73, 74, 79, "…", 1032, 1052, 1109, 1114, 1119], "ζ = 1/2*": [-57, -27, 35, 45, 46, 47, 51, 53, 57, 60, 63, 67, 68, 74, 75, "…", 1046, 1052, 1106, 1117, 1127], "ζ = 1": [-99, 22, 42, 45, 47, 47, 55, 57, 58, 58, 61, 67, 73, 74, 79, "…", 1053, 1055, 1103, 1120, 1134]}, "(0, ζ, 0)": {"ζ = 0": [-98, 0, 0, 0, 41, 43, 44, 55, 56, 58, 61, 64, 67, 72, 73, 74, 79, "…", 1032, 1052, 1107, 1114, 1141], "ζ = 1/2*": [-98, 27, 30, 45, 45, 53, 57, 58, 59, 61, 67, 68, 70, 73, 76, "…", 1042, 1052, 1104, 1118, 1136], "ζ = 1": [-99, 22, 42, 45, 47, 47, 55, 57, 58, 58, 61, 67, 73, 74, 79, "…", 1053, 1055, 1103, 1120, 1134]}, "(0, 0, ζ)": {"ζ = 0": [-98, 0, 0, 0, 41, 43, 44, 55, 56, 58, 64, 65, 72, 72, 73, 74, 79, "…", 1032, 1052, 1114, 1119, 1125], "ζ = 1/4*": [-98, 13, 22, 36, 38, 41, 47, 54, 57, 57, 64, 64, 71, 72, 74, "…", 1032, 1052, 1114, 1119, 1125], "ζ = 1/2": [-98, 22, 32, 37, 39, 48, 54, 54, 55, 60, 64, 64, 66, 71, 73, "…", 1032, 1052, 1114, 1119, 1125]}}, "density_of_states": {"bin_width_cm-1": 100, "percent_of_modes": [23, 23, 19, 4, 11, 4, 1, 2, 1, 5, 4, 3], "percent_imaginary": 1.3}, "mean_frequency_cm-1": null, "zero_point_energy_meV_per_atom": null, "vibrational_entropy_J_per_K_mol_atoms": null, "isochoric_heat_capacity_J_per_K_mol_atoms": null}, "ground_state": {"method": "r²SCAN", "program": "our DFT code", "energy_above_hull_meV_per_atom": 12, "magnetic_order_without_4f_moments": "none"}, "notes_on_the_results": {"notes": ["There are imaginary modes at 6 of the 6 wavevectors that were calculated. The lowest calculated mode is 99i cm⁻¹ at the zone-boundary point q = (1, 0, 0). It has 53% of its kinetic energy on Sm and 46% on O. O moves furthest. So the crystal would distort at 0 K, unless zero-point motion prevents it. Heat can make such a structure stable, which harmonic phonons can't show.", "The sums over the modes don't count as values, since they need every mode to be real. With every imaginary mode, which is 1.3% of all, taken as a real one of the same size, the sums over the zone give a mean frequency of 330 cm⁻¹, a zero-point energy of 61.3 meV per atom, and at 298 K an entropy of 27.1 and a heat capacity of 19.7 J/(K·mol of atoms). The lowest gap in the spectrum runs from 308 to 346 cm⁻¹."]}, "run_times": {"this_property": ["Our DFT code, r²SCAN single point, 235 runs: from 16 s (32 atoms, 32 k-points) to 75 s (64 atoms, 16 k-points) on 16 vCPUs, summing to 2.4 h.", "Our DFT code, r²SCAN DFPT permittivity and Born charges with their ground state (32 atoms, 18 k-points, 144-point k-mesh for the field's response in a reduced basis): 6.4 min on 16 vCPUs (AMD EPYC).", "phonopy, phonon spectrum and thermal properties from given force constants (32 atoms): 10 s on 4 vCPUs (AMD EPYC).", "phonopy, phonon density of states from given force constants (32 atoms): 4 s on 4 vCPUs (AMD EPYC).", "phonopy, phonon dispersion from given force constants (32 atoms): 2 s on 4 vCPUs (AMD EPYC).", "Together these used 41 vCPU-hours."]}}